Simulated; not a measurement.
{"formula": "Ag2PdO2", "space_group": "Immm", "property": "elastic stiffness", "method": {"name": "r²SCAN, from the stresses under strains of about 1% with the atoms relaxed, at 0 K", "program": "dft", "known_error": "In our tests of r²SCAN on semiconductors and insulators without moments, the bulk modulus was typically 6% from the measured one (167 crystals), and the shear modulus 4%, mostly too high (57)."}, "notes": ["The constants are the independent ones, in Voigt's notation, with x along a and y in the plane of a and b.", "The first three moduli are a polycrystal's, as Hill's means of Reuss's and Voigt's bounds, and they give the sound speeds and the Debye temperature. The hydrostatic bulk modulus is a single crystal's, in the limit of zero pressure. The minimum conductivity is Cahill's estimate of what vibrations alone would carry in the same solid fully disordered, at high temperature, and isn't the crystal's.", "An elastically stable crystal can still have unstable vibrations.", "The remaining notes are on the crystal's structure and ground state.", "r²SCAN puts Cu's and Ag's filled d levels too high, so such a compound's gap is typically 0.8 to 1.5 eV too narrow, and can close."], "caution": "Some of these results are doubtful; see the notes after them.", "values": {"bulk_modulus_GPa": 106, "shear_modulus_GPa": 20.3, "young_modulus_GPa": 57.3, "poisson_ratio": 0.41, "elastically_stable": true, "elastic_constants_GPa": {"C11": 185, "C12": 79.3, "C13": 57.9, "C22": 228, "C23": 95.5, "C33": 123, "C44": 9.0, "C55": 11.1, "C66": 10.0}, "density_g_per_cm3": 8.63, "hydrostatic_bulk_modulus_GPa": 100.0, "bulk_modulus_bounds_GPa": [100.0, 111], "shear_modulus_bounds_GPa": [14.4, 26.2], "universal_anisotropy_index": 4.2, "bulk_over_shear_modulus": 5.2, "young_moduli_along_x_y_z_GPa": [150, 146, 78.8], "linear_compressibilities_along_x_y_z_per_TPa": [3.19, 0.73, 6.08], "longitudinal_sound_speed_km_per_s": 3.92, "transverse_sound_speed_km_per_s": 1.53, "mean_sound_speed_km_per_s": 1.74, "debye_temperature_K": 217, "minimum_lattice_thermal_conductivity_W_per_m_K": 0.68}, "structure": {"cell": {"a": 3.01, "b": 4.554, "c": 9.938}, "sites": [["Ag", "4i", 0, 0, 0.3576], ["Pd", "2a", 0, 0, 0], ["O", "4j", 0.5, 0, 0.1392]], "relaxed_in": "r²SCAN", "starting_structure": "a measured one from the Crystallography Open Database"}, "ground_state": {"method": "r²SCAN", "program": "dft", "energy_above_hull_meV_per_atom": 33, "magnetic_order": "none"}, "notes_on_the_results": {"notes": ["The crystal is so anisotropic that its polycrystal's shear modulus, and what follows from that, is only a rough guide."]}, "run_times": {"this_property": ["r²SCAN relaxation in a fixed cell for the elastic constants, 6 runs (5 atoms, 22×22×22 k-mesh): from 2.1 min (3 steps) to 4.8 min (5 steps) on 16 vCPUs (AMD EPYC), summing to 19 min."]}}